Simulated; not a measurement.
{"material": "amorphous Si₆₀B₃₂Al₈ oxynitride with 50% N", "nominal_atomic_percent": {"Al": 3.28, "B": 13.11, "N": 29.51, "O": 29.51, "Si": 24.59}, "how_its_cells_were_made": "The learned potential PET-MAD-S 1.6 cooled 6 melts of about 100 atoms (starting temperature 3800 to 4300 K) at 100 to 120 K/ps, with its pressure corrected to DFT's, to 45% of their starting temperature, and then to 300 K in a few ps. VASP, in r²SCAN+rVV10 without spin, then relaxed each glass's atoms and volume at 0 K. Springs kept the hot anions from pairing. So fast a quench leaves more disorder than a real glass has, and the composition may really crystallise or unmix.", "caution": "Some of these results are doubtful; see the notes after them.", "cell": "Number 5 of 6. One cell's values scatter about the glass's.", "atoms_in_the_cell": {"Al": 3, "B": 13, "N": 30, "O": 29, "Si": 25}, "structure": {"method": "A learned potential's quench, last relaxed in r²SCAN+rVV10 by our DFT code.", "cubic_cell_side_angstrom": 10.73, "positions_angstrom": {"Al": [[2.39, 7.39, 7.09], [4.51, 7.65, 8.92], [1.29, 10.26, 7.08]], "B": [[3.22, 9.8, 1.5], [6.86, 2.74, 5.06], [8.36, 4.2, 0.4], [6.88, 1.0, 3.29], [3.13, 1.3, 8.36], [6.63, 8.92, 7.73], [9.35, 6.42, 5.57], [0.53, 4.0, 8.36], [10.28, 10.44, 2.89], [5.95, 1.34, 1.04], [9.9, 6.15, 0.92], [4.68, 8.95, 6.26], [8.62, 10.31, 7.23]], "N": [[7.54, 2.09, 3.96], [8.12, 0.32, 6.14], [8.95, 10.72, 10.67], [3.98, 2.46, 4.42], [0.8, 9.44, 9.92], [9.51, 0.92, 2.57], [2.86, 0.08, 0.53], [1.55, 8.73, 6.16], [4.44, 8.73, 4.85], [8.05, 9.16, 7.79], [1.36, 4.93, 3.04], [6.05, 2.01, 6.03], [2.91, 2.85, 1.61], [10.36, 9.95, 4.29], [6.97, 0.94, 1.82], [10.07, 1.86, 5.11], [6.18, 0.05, 4.09], [4.96, 6.64, 0.28], [9.86, 7.71, 5.83], [5.06, 1.83, 0.27], [8.88, 2.84, 0.48], [1.25, 4.8, 7.66], [1.07, 7.62, 3.54], [5.82, 9.74, 6.75], [3.83, 3.96, 6.75], [10.11, 10.16, 7.12], [2.7, 8.38, 1.37], [0.2, 9.74, 1.81], [0.18, 7.15, 0.55], [3.72, 6.45, 3.12]], "O": [[2.34, 6.01, 5.53], [3.74, 8.95, 9.69], [0.51, 1.31, 0.08], [9.96, 7.53, 8.66], [5.13, 4.33, 9.43], [0.71, 3.9, 0.58], [5.83, 6.36, 4.96], [6.99, 4.54, 0.54], [6.16, 7.92, 8.49], [4.03, 10.26, 2.52], [9.77, 3.57, 3.08], [9.19, 5.29, 0.09], [1.53, 0.99, 6.2], [10.53, 3.16, 9.02], [10.01, 5.5, 4.8], [2.99, 2.12, 9.45], [9.64, 6.02, 2.27], [6.16, 5.15, 7.33], [1.55, 1.61, 3.58], [2.67, 5.59, 0.85], [1.49, 3.5, 5.36], [3.81, 6.16, 8.17], [5.71, 8.2, 2.86], [1.75, 7.36, 8.74], [3.85, 1.44, 7.25], [3.95, 8.27, 7.17], [2.4, 0.07, 8.46], [7.02, 4.09, 5.07], [8.18, 6.12, 6.21]], "Si": [[10.56, 10.48, 0.21], [9.22, 2.19, 3.67], [8.55, 1.11, 1.08], [2.15, 6.28, 3.82], [4.39, 2.46, 6.05], [0.43, 8.51, 4.92], [3.63, 6.84, 1.35], [1.02, 1.99, 5.1], [0.98, 8.2, 1.84], [10.51, 2.75, 10.64], [9.51, 8.4, 7.39], [10.37, 5.03, 3.31], [2.98, 2.27, 3.21], [9.71, 0.24, 5.52], [1.94, 4.31, 1.52], [2.46, 9.86, 9.89], [6.47, 0.31, 5.81], [5.69, 5.21, 10.65], [6.78, 5.43, 5.88], [5.12, 9.6, 3.54], [2.24, 4.5, 6.37], [4.93, 7.29, 4.01], [3.41, 1.72, 0.29], [0.5, 7.76, 9.66], [4.69, 4.85, 7.92]]}}, "density": {"method": "The volume that VASP's r²SCAN+rVV10 gave after the learned potential's quench.", "known_error": "It was 4% from the measured density (root mean square) in 45 oxide glasses and dense films.", "g_per_cm3": 2.43}, "thermal_conductivity": {"method": "Calculated by the harmonic theory of Allen and Feldman, in r²SCAN+rVV10 without spin, by our plane-wave PAW DFT code. That relaxed the cell's atoms again at its volume, to 0.003 eV/Å, and found its force constants by perturbation theory, at 500 eV and Γ. They were interpolated to 4×4×4 wavevectors, with the long-ranged forces of the Born charges. A mode's diffusivity sums its couplings to the others by the heat flux, and we gave that sum's delta function a Gaussian's standard deviation of 1.8 meV, which is four spacings of the lower half of the modes. The modes have Bose–Einstein statistics, and the structure is frozen at every temperature. Anharmonicity, the long free paths of sound waves, any electrons' heat and a film's interfaces are left out.", "known_error": "It usually reads low, and it failed its check on films. For about 55 bulk oxide glasses at room temperature, it gave a median 0.8 of the measured value, and 0.65 to 1.1 for eight in ten. About a quarter of those were measured as diffusivities, which we multiplied by our own heat capacities. For 19 oxide and nitride films the median was 0.8 too, but that range was 0.5 to 1.6, and it predicted the changes between one laboratory's films no better than assuming none. In–Zn and In–Ga–Zn oxides read 0.45 to 0.75, and no oxide of Hf or Zr could be checked. Other temperatures are nearly unchecked, and the cold values can be much lower still, as Si₃N₄'s was at 100 K.", "at_300_k_w_per_m_k": 0.933, "along_x_y_and_z_at_300_k_w_per_m_k": [0.852, 1.06, 0.882], "by_temperature_w_per_m_k": {"100 K": 0.382, "150 K": 0.579, "200 K": 0.73, "250 K": 0.845, "300 K": 0.933, "400 K": 1.05, "500 K": 1.13, "600 K": 1.18}}, "dielectric_response": {"method": "Perturbation theory in r²SCAN+rVV10 by our DFT code, on a shifted 2×2×2 mesh, with the ions' part from the harmonic modes at Γ. One soft mode can dominate that part in a cell.", "known_error": "These weren't themselves checked against measurements. In 356 oxide cells both constants were a median 2% above those of a method in VASP, whose static constant erred by about 25% against measured oxides. That one was 1.6 to 1.8 times too high for five of nine films with much La or Zr, and only 0.4 to 0.6 of the four highest measured constants, those of Nb₂O₅, SrTa₂O₆, LaLuO₃ and a bismuth borate.", "electronic_dielectric_constant": 2.96, "static_dielectric_constant": 6.27, "mean_born_charges_e": {"Al": 3.01, "B": 2.08, "N": -2.09, "O": -1.83, "Si": 3.18}}, "notes_on_the_results": {"caution": ["In this cell, as last relaxed in r²SCAN+rVV10 by our DFT code, boron has only two neighbours within 2 Å at 2 of 13 sites. The learned potential's fast quench often leaves such atoms, which a real glass needn't have. In r²SCAN+rVV10, cells with them typically have a harmonic mode at 1,800 to 2,100 cm⁻¹, which cells without them lack."]}, "run_times": ["r²SCAN+rVV10 relaxation, perturbation theory with a field and Allen–Feldman sums in our DFT code (100 atoms): 341 s on 16 vCPUs (AMD EPYC)."]}